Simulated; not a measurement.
{"formula": "SnV2(PO4)3", "space_group": "C2", "property": "electric field gradients and quadrupole couplings", "method": {"name": "r²SCAN+U (U = 1 eV on V)", "program": "dft", "known_error": "In our tests on 74 crystals, none a known magnet or with a U, 83 quadrupole couplings lay typically 10% from the measured ones, but small ones can be far off, and in four salts with nearly degenerate d orbitals Fe's Mössbauer splittings were mostly 1.6 to 3 times too large."}, "notes": ["The gradients are for atoms at rest. Vzz is the tensor's principal value of largest size. A coupling is the size of eQVzz/h, for the isotope's tabulated quadrupole moment Q (Stone, IAEA, INDC(NDS)-0833, 2021). A site's number counts its element's sites in the structure's order.", "Spin–orbit coupling is left out, which can move the gradients at and beside Sn. In our tests it moved some heavy elements' by next to nothing, and Bi's in Bi₂Se₃ by over half.", "The gradients are those of the magnetic state, whose order, uneven filling of the orbitals or slight distortion can give a site a gradient or an asymmetry that the structure's symmetry forbids. Where it makes a site's atoms differ, the largest is given. An NQR line leaves out the hyperfine field of that order, which would split it.", "The remaining notes are on the crystal's structure and ground state.", "In our tests on oxides, the gap in r²SCAN with a U missed measured ones by 0.5 eV on average, and was about as often too wide as too narrow.", "r²SCAN+U can choose the wrong magnetic order, or give one to a crystal that really has none.", "With a U, an order of the d orbitals can distort a crystal far more than it really does."], "caution": "Some of these results are doubtful; see the notes after them.", "structure": {"cell": {"a": 14.648, "b": 8.392, "c": 9.064, "beta": 122.17}, "sites": [["Sn", "4c", 0.2331, 0, 0.196], ["V", "4c", 0.0956, 0.9971, 0.7904], ["V", "4c", 0.1027, 0.4957, 0.3121], ["P", "2a", 0, 0.7773, 0], ["P", "2b", 0, 0.7096, 0.5], ["P", "4c", 0.14, 0.3589, 0.9962], ["P", "4c", 0.1432, 0.1398, 0.4974], ["O", "4c", 0.0478, 0.4286, 0.8282], ["O", "4c", 0.0579, 0.0498, 0.3364], ["O", "4c", 0.0654, 0.6796, 0.1653], ["O", "4c", 0.0728, 0.6073, 0.4655], ["O", "4c", 0.0766, 0.8078, 0.6631], ["O", "4c", 0.0806, 0.8842, 0.9839], ["O", "4c", 0.129, 0.1373, 0.6517], ["O", "4c", 0.1382, 0.3194, 0.447], ["O", "4c", 0.1383, 0.3851, 0.1593], ["O", "4c", 0.1441, 0.1745, 0.9767], ["O", "4c", 0.2446, 0.4318, 0.0195], ["O", "4c", 0.2467, 0.5791, 0.4559]], "relaxed_in": "r²SCAN+U (U = 1 eV on V)", "starting_structure": "a calculated one from the Materials Project"}, "values": {"sites": {"Sn": {"Vzz_1e21_V_per_m2": -20.9, "asymmetry": 0.05}, "V1": {"Vzz_1e21_V_per_m2": -7.16, "asymmetry": 0.51, "Vzz_axis": "at 87° to its shortest bond (to O)", "isotope": "51V", "quadrupole_coupling_size_MHz": 9.0, "highest_NQR_line_MHz": 1.88}, "V2": {"Vzz_1e21_V_per_m2": 7.49, "asymmetry": 0.09, "Vzz_axis": "towards a neighbouring O", "isotope": "51V", "quadrupole_coupling_size_MHz": 9.42, "highest_NQR_line_MHz": 2.02}, "P1": {"Vzz_1e21_V_per_m2": 0.76, "asymmetry": 0.41}, "P2": {"Vzz_1e21_V_per_m2": 0.52, "asymmetry": 0.74}, "P3": {"Vzz_1e21_V_per_m2": -1.69, "asymmetry": 0.95}, "P4": {"Vzz_1e21_V_per_m2": 2.7, "asymmetry": 0.34}, "O1": {"Vzz_1e21_V_per_m2": 10.0, "asymmetry": 0.13, "isotope": "17O", "quadrupole_coupling_size_MHz": 6.2, "highest_NQR_line_MHz": 1.85}, "O2": {"Vzz_1e21_V_per_m2": 9.07, "asymmetry": 0.15, "isotope": "17O", "quadrupole_coupling_size_MHz": 5.62, "highest_NQR_line_MHz": 1.68}, "O3": {"Vzz_1e21_V_per_m2": 10.0, "asymmetry": 0.11, "isotope": "17O", "quadrupole_coupling_size_MHz": 6.21, "highest_NQR_line_MHz": 1.86}, "O4": {"Vzz_1e21_V_per_m2": 9.94, "asymmetry": 0.33, "isotope": "17O", "quadrupole_coupling_size_MHz": 6.15, "highest_NQR_line_MHz": 1.81}, "O5": {"Vzz_1e21_V_per_m2": 9.14, "asymmetry": 0.13, "isotope": "17O", "quadrupole_coupling_size_MHz": 5.66, "highest_NQR_line_MHz": 1.69}, "O6": {"Vzz_1e21_V_per_m2": 9.43, "asymmetry": 0.69, "isotope": "17O", "quadrupole_coupling_size_MHz": 5.84, "highest_NQR_line_MHz": 1.63}, "O7": {"Vzz_1e21_V_per_m2": 9.54, "asymmetry": 0.35, "isotope": "17O", "quadrupole_coupling_size_MHz": 5.91, "highest_NQR_line_MHz": 1.73}, "O8": {"Vzz_1e21_V_per_m2": 9.28, "asymmetry": 0.16, "isotope": "17O", "quadrupole_coupling_size_MHz": 5.74, "highest_NQR_line_MHz": 1.71}, "O9": {"Vzz_1e21_V_per_m2": 10.3, "asymmetry": 0.21, "isotope": "17O", "quadrupole_coupling_size_MHz": 6.35, "highest_NQR_line_MHz": 1.89}, "O10": {"Vzz_1e21_V_per_m2": 9.15, "asymmetry": 0.72, "isotope": "17O", "quadrupole_coupling_size_MHz": 5.66, "highest_NQR_line_MHz": 1.57}, "O11": {"Vzz_1e21_V_per_m2": 9.35, "asymmetry": 0.73, "isotope": "17O", "quadrupole_coupling_size_MHz": 5.79, "highest_NQR_line_MHz": 1.6}, "O12": {"Vzz_1e21_V_per_m2": 10.1, "asymmetry": 0.19, "isotope": "17O", "quadrupole_coupling_size_MHz": 6.28, "highest_NQR_line_MHz": 1.87}}}, "ground_state": {"method": "r²SCAN+U", "program": "dft", "energy_above_hull_meV_per_atom": 54, "magnetic_order": "ferromagnetic"}, "notes_on_the_results": {"notes": ["By Löwdin's projections, V1's d orbitals hold 3.15 electrons, and dxy + dx²−y² − (dxz + dyz)/2 − dz² is −0.52, with z along the axis of Vzz; V2's d orbitals hold 3.04 electrons, and dxy + dx²−y² − (dxz + dyz)/2 − dz² is +0.59, with z along the axis of Vzz. These counts move charge from anions to cations, so they compare only between sites with like neighbours, and to about 0.03 electron. A positive imbalance makes Vzz more positive, but uneven p orbitals, which aren't counted, often outweigh it.", "Where the asymmetry is near 1, Vzz's sign and axis say little.", "The remaining notes are on the crystal's structure and ground state.", "The crystal's relaxation began in space group R-3c with 36 atoms in the primitive cell, and didn't keep that symmetry.", "The electrons with a U may settle in several states, and this is the lowest that a search found in this cell."]}, "run_times": {"this_property": ["r²SCAN+U single point with electric field gradients (72 atoms, 108 k-points, spin-polarised): 19 min on 16 vCPUs (AMD EPYC).", "r²SCAN+U single point (72 atoms, 108 k-points, spin-polarised): 26 min on 16 vCPUs (AMD EPYC).", "Together these used 12 vCPU-hours."]}}